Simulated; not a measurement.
{"formula": "PdAg4Au4", "space_group": "I4/mmm", "property": "orbital make-up of the electronic states", "method": {"name": "r²SCAN, with Löwdin's projections of the states", "program": "our DFT code", "known_error": "In our tests on 61 crystals, our DFT code and VASP agreed within 0.05 eV on a centre and 1 point on a share nine times in ten, but another choice of orbitals often changes a share by 10 to 60% of itself, and typically moves a centre by 0.1 eV, or by 0.3 for an early metal's d and 0.7 for a metal's p."}, "notes": ["Our DFT code projects the states on free atoms' orbitals, made orthogonal by Löwdin's method, and our own script averages over energy, so counts and shares are approximate.", "A shell's centre is the mean energy of the middle 80% of its filled states, over all its element's atoms, and its marks are the means around their 10% and 90% points. Its count includes its share of the bonds, so a formally empty shell has one too.", "Energies are from the Fermi level, and states are counted down to −12 eV. A shell may have gaps between its marks, so its centre is a mean and needn't be a level. Weight in a distant band can pull a mark far out, and the centre too.", "Densities of states are of both spins, and are converged to about 5%, except beside narrow peaks and in dips. Those at the Fermi level are averaged over about 0.1 eV, so beside a steep edge they take in its tail.", "These states are calculated without spin–orbit coupling, which would split Au 5d."], "caution": "Some of these results are doubtful; see the notes after them.", "structure": {"cell": {"a": 8.689, "c": 4.064}, "sites": [["Pd", "2a", 0, 0, 0], ["Ag", "8i", 0.3326, 0, 0], ["Au", "8h", 0.3345, 0.3345, 0]], "relaxed_in": "r²SCAN", "starting_structure": "a calculated one from the Alexandria database"}, "values": {"filled_shells": {"Pd 4d": {"electrons_per_atom": 9.5, "centre_eV": -2.17, "lower_mark_eV": -4.8, "upper_mark_eV": -1.1}, "Ag 4d": {"electrons_per_atom": 9.9, "centre_eV": -4.56, "lower_mark_eV": -6.1, "upper_mark_eV": -2.9}, "Au 5d": {"electrons_per_atom": 9.8, "centre_eV": -4.21, "lower_mark_eV": -6.1, "upper_mark_eV": -2.3}}, "states_at_the_fermi_level_per_eV_per_atom": 0.24, "mean_states_per_eV_per_atom_in_ranges_from_the_fermi_level": {"−1.5 to 0 eV": 0.43, "−0.3 to 0 eV": 0.27, "0 to 0.3 eV": 0.21, "0 to 1.5 eV": 0.25}, "shares_at_the_fermi_level_percent": {"Au 5d": 13, "Pd 4d": 9, "Ag 4d": 8, "the rest": 70}, "states_at_the_fermi_level_per_eV_per_atom_of_its_element": {"Pd 4d": 0.19, "Ag 4d": 0.044, "Au 5d": 0.071}}, "ground_state": {"method": "r²SCAN", "program": "our DFT code", "energy_above_hull_meV_per_atom": 5, "magnetic_order": "none"}, "notes_on_the_results": {"notes": ["Within 1.5 eV of the Fermi level the density of states, per eV and atom and averaged over about 0.1 eV, is highest (1.36) at the lower end of that range. Within 1.5 eV of the Fermi level it is lowest (0.20) at +0.20 eV.", "The rest of the states lies in shells that aren't named, such as most elements' outer s, or in no orbital, as between the atoms. At the Fermi level it is so large that the named shells are a poor description. Most metals' empty p shells aren't projected on, so their neighbours' counts and shares take in part of that weight."]}, "run_times": {"this_property": ["Our DFT code, r²SCAN single point with density of states (9 atoms, 10×10×10 k-mesh, 18×18×18 k-mesh for the density of states): 36 s on 16 vCPUs (AMD EPYC)."]}}